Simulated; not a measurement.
{"formula": "CaPd2Au", "space_group": "P4/mmm", "property": "optical response and colour of a metal", "method": {"name": "r²SCAN", "program": "dft", "known_error": "In our tests on 21 metals, its reflectance near 633 nm missed the measured one by 4 percentage points in the median, but by 19 to 28 in copper, TiN and AuAl₂, and in an earlier test by 38 in VN."}, "notes": ["The spectrum is that of independent particles, without local fields or spin–orbit coupling. The free electrons' damping isn't calculated, but taken as 0.1 eV. The transitions between bands are smeared by 0.1 eV, and their lifetimes, which would smooth peaks and dips, are left out.", "A reflectance is a flat surface's at normal incidence, and the colour is that of its mirror reflection in daylight. They and ε are means over polarisations. The film is free-standing and has that mean ε, and the sunlight is AM1.5G. The sphere is far smaller than the wavelength, and a value for a range is a mean over photon energy.", "r²SCAN puts the filled d bands of Au too high, so any transitions from them begin too low, in a true metal by some tenths of an eV.", "The lowest plasmon is taken as the first energy at which ε₁ rises through zero with an ε₂ under 2, or under 5 if that zero is sharp. The strongest peak of energy loss can lie far higher."], "values": {"unscreened_plasma_energy_of_free_electrons_eV": 5.24, "least_unscreened_plasma_energy_over_polarisations_eV": 5.04, "polarisation_of_plasmon_and_onset": "along c", "lowest_plasmon_eV": 7.2, "interband_onset_eV": 0.56, "reflectance_percent": {"450 nm": 49, "550 nm": 50, "633 nm": 53, "650 nm": 53}, "permittivity_at_633_nm": {"ε1": 1.5, "ε2": 20}, "interband_ε2": {"0.5 eV": 0.08, "0.75 eV": 4.5, "1 eV": 7.1, "1.25 eV": 14, "1.5 eV": 19, "2 eV": 19, "3 eV": 12, "5 eV": 5.6}, "colour_CIELAB": {"L*": 76, "a*": 3, "b*": 2, "C*": 4}, "sunlight_absorbed_by_an_opaque_piece_percent": 47, "daylight_through_a_10_nm_film_percent": 27, "width_of_hyperbolic_range_eV": 0.0, "absorption_of_a_small_sphere_in_water_um2_per_um3": {"400 to 700 nm": 16, "700 to 1350 nm": 7.2}, "mean_interband_ε2_from_800_to_2500_nm": 9.0}, "structure": {"cell": {"a": 4.214, "c": 3.975}, "sites": [["Ca", "1a", 0, 0, 0], ["Pd", "2e", 0, 0.5, 0.5], ["Au", "1c", 0.5, 0.5, 0]], "relaxed_in": "r²SCAN", "starting_structure": "a calculated one from the Open Quantum Materials Database"}, "ground_state": {"method": "r²SCAN", "program": "dft", "energy_above_hull_meV_per_atom": 8, "magnetic_order": "none"}, "notes_on_the_results": {"notes": ["The free electrons' plasma energy is 5.24 eV (5.0 across c and 5.6 along c). The plasmon is given for light polarised along c, where the crystal conducts best. That polarisation's ε₁ first rises through zero at 1.23 eV, but with an ε₂ of 11 that is too damped to count as a plasmon. The lowest zero that is sharp, or has little loss, is the plasmon at 7.20 eV. By axis, the lowest plasmons are: none under 8 eV (a zero at 0.97 eV is too damped) across c and 7.20 eV (a zero at 1.23 eV is too damped) along c.", "Up to 8 eV, the mean ε₂ of the transitions between bands has a local peak of 20 at 1.8 eV. For light polarised along c, the ε₂ of the transitions between bands first reaches 1 at 0.56 eV. A clear window, in which it stays under 1 just above the plasmon, is looked for only where the plasmon lies under 5 eV.", "At 633 nm, by axis, ε is −1.4 + 20i across c and 7.4 + 20i along c. Depending on the polarisation, it reflects 55% across c and 49% along c, a contrast of 6 points.", "Between 0.5 and 5 eV, a small sphere of it in water absorbs with its most prominent peak at 0.92 eV, where its cross-section for each volume is 11 μm² per μm³ and ε is −3.6 + 6.5i for the polarisation that absorbs most. By 5 eV that cross-section has risen further, to 84. The sphere's plasmon needs ε₁ near −3.5 and a small ε₂.", "From 3.02 eV to 3.76 eV, ε₁ is negative for one polarisation and positive for another, and that is the widest of several such stretches. But to count as hyperbolic it has to be larger in size than ε₂ in both, and no such range is 0.05 eV wide. Within that stretch it comes nearest at 3.44 eV, where ε is 1.1 + 10i across c and −2.6 + 12i along c.", "The remaining notes are on the crystal's structure and ground state.", "The crystal lies 8 meV per atom above another structure of this formula, one built by analogy with a form of SrPd₂Au, in space group R-3m."]}, "run_times": {"this_property": ["r²SCAN single point with independent-particle optics (4 atoms, 800 k-points, 200-point k-mesh for the optics, 70 bands, k·p interpolation between the k-points): 45 s on 4 vCPUs (AMD EPYC)."]}}